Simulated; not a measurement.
{"formula": "ScMgPd2", "space_group": "Fm-3m", "property": "orbital make-up of the electronic states", "method": {"name": "r²SCAN, with Löwdin's projections of the states", "program": "our DFT code", "known_error": "In our tests on 61 crystals, our DFT code and VASP agreed within 0.05 eV on a centre and 1 point on a share nine times in ten, but another choice of orbitals often changes a share by 10 to 60% of itself, and typically moves a centre by 0.1 eV, or by 0.3 for an early metal's d and 0.7 for a metal's p."}, "notes": ["Our DFT code projects the states on free atoms' orbitals, made orthogonal by Löwdin's method, and our own script averages over energy, so counts and shares are approximate.", "A shell's centre is the mean energy of the middle 80% of its filled states, over all its element's atoms, and its marks are the means around their 10% and 90% points. Its count includes its share of the bonds, so a formally empty shell has one too.", "Energies are from the Fermi level, and states are counted down to −12 eV, or −17 for Sc 3d. A shell may have gaps between its marks, so its centre is a mean and needn't be a level. Weight in a distant band can pull a mark far out, and the centre too.", "Densities of states are of both spins, and are converged to about 5%, except beside narrow peaks and in dips. Those at the Fermi level are averaged over about 0.1 eV, so beside a steep edge they take in its tail.", "The d shell of Sc is wide enough to take in part of the neighbours' states, so its weight in the filled states and at the Fermi level can be too high."], "caution": "Some of these results are doubtful; see the notes after them.", "values": {"filled_shells": {"Sc 3d": {"electrons_per_atom": 1.8, "centre_eV": -2.59, "lower_mark_eV": -4.7, "upper_mark_eV": -0.2}, "Pd 4d": {"electrons_per_atom": 9.4, "centre_eV": -3.49, "lower_mark_eV": -4.5, "upper_mark_eV": -2.4}}, "states_at_the_fermi_level_per_eV_per_atom": 0.57, "mean_states_per_eV_per_atom_in_ranges_from_the_fermi_level": {"−1.5 to 0 eV": 0.36, "−0.3 to 0 eV": 0.51, "0 to 0.3 eV": 0.61, "0 to 1.5 eV": 0.57}, "shares_at_the_fermi_level_percent": {"Sc 3d": 40, "Pd 4d": 15, "the rest": 45}, "states_at_the_fermi_level_per_eV_per_atom_of_its_element": {"Sc 3d": 0.92, "Pd 4d": 0.17}}, "structure": {"cell": {"a": 6.461}, "sites": [["Sc", "4a", 0, 0, 0], ["Mg", "4b", 0.5, 0.5, 0.5], ["Pd", "8c", 0.25, 0.25, 0.25]], "relaxed_in": "r²SCAN", "starting_structure": "a calculated one from the Alexandria database"}, "ground_state": {"method": "r²SCAN", "program": "our DFT code", "energy_above_hull_meV_per_atom": 0, "magnetic_order": "none"}, "notes_on_the_results": {"notes": ["Within 1.5 eV of the Fermi level the density of states, per eV and atom and averaged over about 0.1 eV, is highest (0.73) at +1.10 eV. It stays above half of that from −0.68 to +1.43 eV. Within 1.5 eV of the Fermi level it is lowest (0.23) at −0.95 eV.", "The rest of the states lies in shells that aren't named, such as most elements' outer s, or in no orbital, as between the atoms. At the Fermi level it is so large that the named shells are a poor description. Most metals' empty p shells aren't projected on, so their neighbours' counts and shares take in part of that weight."]}, "run_times": {"this_property": ["Our DFT code, r²SCAN single point with density of states (4 atoms, 10×10×10 k-mesh, 18×18×18 k-mesh for the density of states): 12 s on 4 vCPUs (AMD EPYC)."]}}